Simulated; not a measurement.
{"formula": "SrPd", "space_group": "Cmcm", "property": "vacancy", "of": {"defect": "Sr vacancy", "charge": 0}, "method": {"name": "r²SCAN supercell, relaxed in a fixed cell", "program": "dft", "known_error": "In 25 pure metals the vacancy's energy was 0.3 eV from the measured one on average and up to 1.1 eV off; no alloy or metallic compound was checked, and of magnetic compounds only two oxides, whose O vacancies were 0.3 and 0.9 eV too high."}, "notes": ["It is in a supercell of 48 atoms that repeats every 11.3 Å.", "In the compound the chemical potential of Sr is at most its element's, and wherever it is lower, the vacancy costs less by as much."], "structure": {"cell": {"a": 4.244, "b": 11.335, "c": 4.514}, "sites": [["Sr", "4c", 0, 0.139, 0.25], ["Pd", "4c", 0, 0.429, 0.25]], "relaxed_in": "r²SCAN", "starting_structure": "a calculated one from the Materials Project"}, "values": {"formation_energy_with_its_atom_put_in_its_element_eV": 3.16, "the_same_with_no_atom_moved_eV": 3.41, "element_as": "fcc Sr (space group Fm-3m, ferromagnetic in r²SCAN, unlike the real metal; the moments lower that metal by about 8 meV per Sr atom)", "change_of_net_moment_muB": 0.0}, "ground_state": {"method": "r²SCAN", "program": "dft", "energy_above_hull_meV_per_atom": 0, "magnetic_order": "none"}, "notes_on_the_results": {"notes": ["Relaxing moves the nearest atoms: 7 Pd by between 0.02 Å inwards and 0.32 Å outwards.", "A learned potential (PET-OMat) gave DFT its first guess, and found no other low minimum by pushing the atoms around this vacancy. From the undistorted crystal, DFT reached the same energy."]}, "run_times": {"this_property": ["The learned potential PET-OMat, relaxations of a supercell with a vacancy (47 atoms, 1 defect position): 36 s on 16 vCPUs (AMD EPYC).", "r²SCAN relaxation in a fixed cell, 3 runs (16 k-points): from 20 s (47 atoms, 4 steps) to 39 s (47 atoms, 5 steps) on 16 vCPUs (AMD EPYC), summing to 91 s.", "r²SCAN single point, 6 runs (47 atoms): from 26 s (16 k-points) to 1.7 min (5×5×5 k-mesh) on 16 vCPUs, summing to 5.9 min.", "r²SCAN single point, 2 runs (4 atoms): 5 s (192 k-points) and 13 s (1,500 k-points) on 4 vCPUs (AMD EPYC).", "Together these used 2.2 vCPU-hours.", "Its runs, timed or not, include those on the perfect crystal, but not any shared ones behind its element's energy."]}}